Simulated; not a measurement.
{"formula": "LaAg(CO3)2", "space_group": "C2/c", "property": "effective masses", "method": {"name": "r²SCAN without spin–orbit coupling or phonons, as the bare bands' conductivity masses, averaged over each edge's carriers at 300 K", "program": "The DFT code and BoltzTraP2 26.3.1", "known_error": "We have no test on bands as narrow as its holes', whose masses depend strongly on the functional, and whose real carriers often hop as small polarons, while in our tests the electrons' masses of 12 semiconductors were 8% off HSE06's."}, "notes": ["A carrier's mass is the harmonic mean over directions.", "The distance to the next band is the least at one k-point, among the states within 0.1 eV of the edge.", "Coordinates of k are in the reciprocal axes of the conventional cell.", "The remaining notes are on the crystal's structure and ground state.", "r²SCAN puts Cu's and Ag's filled d levels too high, so such a compound's gap is typically 0.8 to 1.5 eV too narrow, and can close."], "values": {"electron_mass_mₑ": 0.85, "electron_masses_by_direction_mₑ": {"at 16° from [101]": 0.62, "along b": 0.95, "at 3° from [10−1]": 1.1}, "electron_density_of_states_mass_mₑ": 0.85, "effective_density_of_conduction_states_at_300_K_per_cm3": 2e+19, "conduction_bottom_at": "Γ", "distance_to_the_next_conduction_band_eV": 0.63, "hole_mass_mₑ": 14, "hole_masses_by_direction_mₑ": {"at 9° from [101]": 6.9, "at 10° from [10−1]": 21, "along b": 36}, "hole_density_of_states_mass_mₑ": 23, "effective_density_of_valence_states_at_300_K_per_cm3": 2.8e+21, "valence_top_at": "zone-boundary point k = (0.5, 0.5, 0)", "distance_to_the_next_valence_band_eV": 0.0}, "structure": {"cell": {"a": 10.209, "b": 8.422, "c": 7.611, "beta": 122.92}, "sites": [["Ag", "4e", 0, 0.0685, 0.25], ["La", "4e", 0, 0.5995, 0.25], ["C", "8f", 0.2433, 0.3719, 0.2931], ["O", "8f", 0.1013, 0.3781, 0.1309], ["O", "8f", 0.151, 0.1992, 0.7146], ["O", "8f", 0.2312, 0.0546, 0.5424]], "relaxed_in": "r²SCAN", "starting_structure": "a calculated one from the Alexandria database"}, "ground_state": {"method": "r²SCAN", "program": "dft", "energy_above_hull_meV_per_atom": 34, "magnetic_order": "none"}, "run_times": {"this_property": ["r²SCAN single point with band energies, 5 runs (20 atoms, 36 k-points): from 10 s (bands at 59 k-points) to 35 s (bands at 320 k-points) on 16 vCPUs, summing to 1.8 min.", "r²SCAN single point with band energies (20 atoms, 36 k-points, bands at 1 k-point): 12 s on 4 vCPUs (AMD EPYC).", "BoltzTraP2, band interpolation and Boltzmann transport (20 atoms, 3 bands, 514 irreducible k-points): 6 s on 4 vCPUs (AMD EPYC).", "Together these used 29 vCPU-minutes."]}}